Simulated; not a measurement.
{"formula": "BiAs3", "space_group": "Pmm2", "property": "plasma frequency and Fermi velocity", "method": {"name": "r²SCAN+rVV10", "program": "The DFT code and BoltzTraP2 26.3.1", "known_error": "In our tests on 28 metals, its plasma frequencies missed the measured ones by 13% in the median and were mostly too high, most of all in the magnets Fe and FeSn, at 1.7 and 2.6 times the measured."}, "notes": ["The sums over the Fermi surface are at 300 K, without spin–orbit coupling. The plasma frequency is Drude's, unscreened. All electrons are taken to have one mean free path λ, which isn't calculated. Correlations that make electrons heavier are left out."], "caution": "Some of these results are doubtful; see the notes after them.", "values": {"plasma_frequency_eV": 1.84, "rms_fermi_velocity_1e5_m_per_s": 5.95, "resistivity_times_mean_free_path_1e-16_ohm_m2": 95.0, "lowest_plasma_frequency_eV": 1.27, "highest_plasma_frequency_eV": 2.47, "resistivity_times_mean_free_path_along_best_axis_1e-16_ohm_m2": 58.4, "resistivity_times_mean_free_path_along_worst_axis_1e-16_ohm_m2": 160}, "structure": {"cell": {"a": 3.883, "b": 5.741, "c": 4.525}, "sites": [["Bi", "1a", 0, 0, 0], ["As", "1b", 0, 0.5, 0.1395], ["As", "1c", 0.5, 0, 0.5769], ["As", "1d", 0.5, 0.5, 0.4944]], "relaxed_in": "r²SCAN+rVV10", "starting_structure": "a calculated one from the Alexandria database"}, "ground_state": {"method": "r²SCAN+rVV10", "program": "dft", "energy_above_hull_meV_per_atom": 78, "magnetic_order": "none"}, "notes_on_the_results": {"notes": ["The plasma frequency is 2.47 eV along b, 1.55 along c and 1.27 along a, with a root mean square of 1.84. On their own k-mesh, these sums have 0.092 states per eV and atom at the Fermi level.", "The resistivity times λ is 58.4 × 10⁻¹⁶ Ω m² along b, 121 along c and 160 along a, with a harmonic mean of 95.0.", "These figures aren't quite converged: between the two densest k-meshes that were used, the lowest, the middle and the highest plasma frequency differ by 0.02, 0.00 and 0.12 eV, and their root mean square by 3%.", "A check of the slopes at some points suggests that the interpolation makes the plasma frequency about 4% too low.", "The remaining notes are on the crystal's structure and ground state.", "Another structure of this formula, one from Alexandria in space group R-3m, lies 50 meV per atom below the crystal."]}, "run_times": {"this_property": ["r²SCAN+rVV10 single point with band energies (4 atoms, 420 k-points, bands at 135 k-points): 12 s on 4 vCPUs (Intel Xeon).", "r²SCAN+rVV10 single point with band energies, 15 runs (4 atoms, 420 k-points): from 8 s (bands at 320 k-points) to 56 s (bands at 3,326 k-points) on 16 vCPUs, summing to 6.0 min.", "BoltzTraP2, band interpolation and Boltzmann transport, 4 runs (4 atoms): from 8 s (4 bands, 135 irreducible k-points) to 35 s (5 bands, 2,244 irreducible k-points) on 4 vCPUs (AMD EPYC), summing to 63 s.", "BoltzTraP2, band interpolation and Boltzmann transport, 2 runs (4 atoms, 5 bands): 1.9 min (6,045 irreducible k-points) and 21 min (16,632 irreducible k-points) on 32 vCPUs.", "Together these used 14 vCPU-hours."]}}